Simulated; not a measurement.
{"defect": "a dangling bond on O, backed by two Hf", "place": "1.5 Å into the amorphous HfO₂ from interface 1, monolayer WSe₂ under amorphous HfO₂", "stack": "amorphous HfO₂ on monolayer WSe₂", "series": ["the dangling bonds of one stack, in a stack of amorphous HfO₂ on monolayer WSe₂"], "model": "The clean cell has 210 atoms and is 13.2 × 11.4 Å in the plane. It repeats 6 Å of monolayer WSe₂ and 14 Å of amorphous HfO₂, with no vacuum. The periodic stack alternates unstrained monolayer WSe₂ with amorphous HfO₂, whose outermost O atoms are 12 Å apart, across van der Waals gaps. Two Se atoms have weak bonds, of 3.2 and 3.3 Å, to exposed Hf. The oxide's faces have 2.7 hydroxyl groups per nm². The oxide was melted and quenched alone, between flat walls, on the learned potential NEP89, and then annealed on the learned potential PET-MAD, while a restraint kept the film from polarising along the normal. This one was chosen from 8 that r²SCAN+rVV10 relaxed, by their energies, gaps, built-in fields and odd coordinations. r²SCAN+rVV10 aged it by keeping whichever of 126 local disturbances lowered it, and relaxed its atoms and its period. It is one model of many possible local structures.", "method": "Plane-wave PAW DFT in our DFT code, with waves that fade out about a cutoff of 510 eV and end at 561, the one k-point (¼, ¼, ¼) and 0.01 eV of Gaussian smearing. The meta-GGA r²SCAN and the screened hybrid HSE06 each relaxed all the atoms, at a fixed lattice. In this stack r²SCAN has rVV10 and HSE06 has D3(BJ), and the others have no dispersion. In the model that corrects for periodic images, the sheet has its bulk crystal's permittivities over one layer's spacing, and a further 0.6 Å of vacuum, with smoothed edges, parts it from the insulator on each side. That width was fitted to the far atoms' potentials in 58 charged states of such stacks with glasses, and in five with h-BN. The learned potential PET-MAD, which knows no charge, relaxed 10 starts near this site and proposed 2 forms. Rough neutral single points, and then the relaxed states' orbitals, suggested which charges could be stable with the Fermi level between about -1.6 and 3.2 eV on HSE06's scale below. No charge past ±4 was tried, nor past ±2 in a cell that differs from the clean one only by an O atom or an added H. r²SCAN relaxed the likeliest forms, and some that were built by rule, with the charge 0 or −1. For the bare neutral, HSE06 also had three starts with the O pushed 0.45 Å aside. HSE06 relaxed the lowest of them and further starts, with the charge 0 or −1. Each charge's lowest state was then solved again, in every functional, with a free spin and a search for lower electronic states. A charge counts only if it stays at the defect. Its periodic images are removed by this study's own solution of Komsa and Pasquarello's model, with a Gaussian charge and a fitted dipole between layers of calculated permittivity, lined up at the far atoms. As a check, HSE06 relaxed each state again in a cell of twice the area, without that search. A layer's band edges are calculated apart, in the same functional on a k-mesh, and lined up by the potential at its inner atoms. They are the bulk material's, and lack a thin layer's confinement, though a monolayer's are those of the lone sheet. A crystal's have r²SCAN's shift from spin–orbit coupling, which nothing else has, and a glass's lie in the tails of its bands. No energy has vibrations or temperature.", "known_errors": "Against 10 measured levels of dangling bonds at Si and SiC under SiO₂, HSE06 was 0.58 eV off on average (28% of the gap). That failed our check, as it did no better between like cases than predicting no change. On Si its +1/0 levels were on average 0.31 eV too low (28%), and its 0/−1 levels 0.13 eV too high (12%). On SiC those of a C adatom over a second-layer C, which may not be the measured centre, were 2.01 eV too high (62%). Against 46 measured levels of main-group defects in bulk crystals, placed in the middle of such stacks' channels, HSE06 gave a value for 43, and was 0.13 eV off on average (7% of the gap). That missed our marks, but beat predicting no change between like cases. Against 24 measured levels of transition metals placed likewise, HSE06 was 0.18 eV off on average (13% of the gap). That passed our check. Against 9 measured levels in insulators, which are less surely assigned, HSE06 gave a value for 7, and was 0.54 eV off on average (8% of the insulator's calculated gap), mostly too low. That missed our marks, but beat predicting no change between like cases. Against 36 measured valence offsets at insulators, HSE06 was 0.73 eV off on average (36% of their size), mostly too low. That missed our marks, but beat predicting no change between like cases. HSE06's isotropic hyperfine couplings were a median of 22% from 9 measured ones. That missed our marks, but beat predicting no change between like cases. A 4×4 k-mesh moved r²SCAN's formation energies of seven defects by up to 0.03 eV (about 1%) in a stack on Si that is 12 Å wide, and a Si vacancy's by 0.18 eV (about 5%) in one of 11 Å. The search for forms had one round unless the method says two, and it can miss a lower one, above all in a glass. After one round, a harder search put some charge over 0.1 eV lower in r²SCAN in 18 of 70 random defects, by 0.55 eV on average (19% of those formation energies) and up to 1.3. After two, a third round did so in 8 of 50 others, by 0.47 eV on average (23% of those formation energies) and up to 1.0. A state with fewer than two unpaired electrons had our DFT code's light search for lower electronic states, and its standard one lowered none of 180 such states. In 139 defects, VASP's r²SCAN levels on the same structures differed by 0.02 eV on average (0.8% of the first layer's HSE06 gap).", "notes": ["It was made by taking an H atom off, so its formation energy counts from the passivated site.", "None of the other charges that were tried gave HSE06 a deep level in that range. This cell can't show a shallow level.", "The defect may have further levels in its own layer's wider gap, since a charge whose orbital lies in the bands of monolayer WSe₂ can't be kept on it here."], "conventions": "Edges, levels and orbitals count from each functional's own valence edge of monolayer WSe₂, where that layer comes nearest to the defect. A formation energy has the Fermi level there, and exchanges atoms with H₂ molecules. Atoms keep their numbers in the clean stack. The near atoms' places count from the defect's centre, with z across the layers. Each is at its periodic image nearest that, so a bond may cross the cell's edge. An IAO charge is an atom's charge in our DFT code's intrinsic atomic orbitals.", "the_site_in_the_clean_stack_in_HSE06": {"atoms": [{"atom": "H204", "bonds_angstrom": ["O 0.965"], "iao_charge": 0.36}, {"atom": "O188", "bonds_angstrom": ["H 0.965", "Hf 2.090", "Hf 2.136"], "bond_angles_degrees": [107.5, 115.9, 124.7], "iao_charge": -0.75}]}, "band_edges_eV": {"HSE06": {"monolayer WSe₂": {"valence": 0.0, "conduction": 1.75}, "amorphous HfO₂": {"valence": -2.36, "conduction": 3.2}}, "HISS": {"monolayer WSe₂": {"valence": 0.0, "conduction": 1.82}, "amorphous HfO₂": {"valence": -2.89, "conduction": 3.46}}, "TASK": {"monolayer WSe₂": {"valence": 0.0, "conduction": 1.49}, "amorphous HfO₂": {"valence": -1.87, "conduction": 3.45}}, "r²SCAN": {"monolayer WSe₂": {"valence": 0.0, "conduction": 1.41}, "amorphous HfO₂": {"valence": -1.81, "conduction": 2.61}}}, "lowest held charges as the Fermi level rises through the gap of monolayer WSe₂": {"HSE06": ["−1"], "HISS": ["−1"], "TASK": ["−1"], "r²SCAN": ["−1"]}, "charge_states": [{"charge": "−1", "formation_energy_eV": {"HSE06": 1.72, "HISS": 1.79, "r²SCAN": 1.33}, "in_HSE06": {"net_spin_moment_mu_B": 0, "atoms": [{"atom": "O188", "bonds_angstrom": {"Hf64": 1.929, "Hf63": 1.985}, "bond_angles_degrees": [109.4], "iao_charge": -0.73, "iao_charge_in_the_clean_stack": -0.75}, {"atom": "Hf80", "bonds_angstrom": {"O156": 1.986, "O167": 2.017, "O175": 2.047, "O143": 2.085, "O134": 2.214, "O163": 2.308}, "iao_charge": 1.54, "iao_charge_in_the_clean_stack": 1.56}, {"atom": "O194", "bonds_angstrom": {"Hf52": 2.016, "Hf86": 2.091, "Hf63": 2.233, "Hf64": 2.739}, "bond_angles_degrees": [79.3, 82.7, 98.3, 106.0, 109.8, 143.7], "iao_charge": -0.78, "iao_charge_in_the_clean_stack": -0.79}], "new_bonds_angstrom": {"Hf64–O194": 2.74}, "broken_bonds_angstrom": {"Hf80–O194": 2.97}, "largest_move_of_a_host_atom_angstrom": {"within 5 Å": 0.41, "beyond": 0.14}, "included_correction_for_periodic_images_eV": 0.06, "near_atoms_angstrom": {"O188": [0.0, 0.0, 0.0], "Hf64": [0.6, 1.13, 1.45], "Hf63": [-1.04, -1.52, 0.73], "H203": [2.29, 0.71, -0.63], "O101": [0.44, -0.95, 2.36], "O159": [2.26, 1.39, 0.05], "O165": [-2.65, -0.26, -0.24], "O194": [-1.78, -0.01, 2.2], "O162": [-1.13, 2.33, 1.31], "O150": [-0.63, -2.87, -0.69], "Se24": [-0.73, 0.09, -3.06], "Hf86": [-3.06, 1.25, 1.13], "H206": [-3.44, -0.77, -0.47], "O136": [-0.28, -3.43, 1.75], "O141": [0.28, 1.55, 3.62], "O109": [2.74, 0.71, 2.81], "O193": [2.01, 2.88, 1.9], "O143": [-2.94, -2.45, 1.24], "Hf52": [-0.82, -0.23, 3.96], "O175": [-4.3, -0.08, 2.67], "O156": [-2.33, -1.56, 4.4], "Hf80": [-3.77, -2.01, 3.1], "O163": [-2.91, -4.15, 3.19], "O134": [-5.28, -3.42, 2.3], "O167": [-5.27, -2.11, 4.45]}}, "change of HSE06's formation energy in a cell of twice the area, eV": 0.01}], "charges_tried_and_not_held": {"HSE06": {"0": "a hole lay in the stack's own filled states, wholly or in part"}, "r²SCAN": {"0": "a hole lay in the stack's own filled states, wholly or in part"}}, "agreement_of_the_functionals": {"formation_energies_of_one_sign": "1 of 1"}, "run_times": ["r²SCAN relaxation in our DFT code, 3 runs (209 to 210 atoms): 117 to 631 s each on 16 vCPUs (AMD EPYC, Intel Xeon).", "search of the defect's forms with the learned potential PET-MAD (209 atoms): 134 s on 16 vCPUs (Intel Xeon).", "r²SCAN single point with a search for lower states in our DFT code, 2 runs (209 to 210 atoms): 329 to 390 s each on 32 vCPUs (AMD EPYC).", "r²SCAN rough single points on the proposed forms in our DFT code (209 atoms): 124 s on 16 vCPUs (AMD EPYC).", "HSE06 relaxation in our DFT code, 6 runs (209 to 420 atoms): 37 to 115 s each on one H200.", "HSE06 single point with a search for lower states in our DFT code, 2 runs (209 to 210 atoms): 63 to 66 s each on one H200.", "HSE06 relaxation in our DFT code, 3 runs (209 atoms): 74 to 173 s each on one H100.", "HISS single point with a search for lower states in our DFT code, 2 runs (209 to 210 atoms): 107 to 122 s each on one H200.", "TASK single point with a search for lower states in our DFT code, 2 runs (209 to 210 atoms): 364 to 628 s each on 32 vCPUs (AMD EPYC, Intel Xeon)."]}